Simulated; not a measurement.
{"formula": "SrCaAu3", "space_group": "Cmcm", "property": "electric field gradients and quadrupole couplings", "method": {"name": "r²SCAN", "program": "dft", "known_error": "These runs use's own PAW data, which differ from the ground state's."}, "notes": ["The gradients are for atoms at rest. Vzz is the tensor's principal value of largest size. A coupling is the size of eQVzz/h, for the isotope's tabulated quadrupole moment Q (Stone, IAEA, INDC(NDS)-0833, 2021). A site's number counts its element's sites in the structure's order.", "Spin–orbit coupling is left out, which can move the gradients at and beside Au. In our tests it moved some heavy elements' by next to nothing, and Bi's in Bi₂Se₃ by over half."], "caution": "Some of these results are doubtful; see the notes after them.", "structure": {"cell": {"a": 3.978, "b": 28.268, "c": 4.541}, "sites": [["Sr", "4c", 0, 0.0734, 0.25], ["Ca", "4c", 0, 0.7934, 0.25], ["Au", "4c", 0, 0.3757, 0.25], ["Au", "4c", 0, 0.4729, 0.25], ["Au", "4c", 0, 0.6847, 0.25]], "relaxed_in": "r²SCAN", "starting_structure": "a calculated one from the Alexandria database"}, "values": {"sites": {"Sr": {"Vzz_1e21_V_per_m2": 1.94, "asymmetry": 0.35, "isotope": "87Sr", "quadrupole_coupling_size_MHz": 14.3, "highest_NQR_line_MHz": 2.37}, "Ca": {"Vzz_1e21_V_per_m2": 0.59, "asymmetry": 0.08, "isotope": "43Ca", "quadrupole_coupling_size_MHz": 0.583, "highest_NQR_line_MHz": 0.125}, "Au1": {"Vzz_1e21_V_per_m2": 24.3, "asymmetry": 0.73, "Vzz_axis": "along a", "isotope": "197Au", "quadrupole_coupling_size_MHz": 322, "highest_NQR_line_MHz": 174}, "Au2": {"Vzz_1e21_V_per_m2": 28.0, "asymmetry": 0.28, "Vzz_axis": "along a", "isotope": "197Au", "quadrupole_coupling_size_MHz": 371, "highest_NQR_line_MHz": 188}, "Au3": {"Vzz_1e21_V_per_m2": 17.5, "asymmetry": 0.17, "Vzz_axis": "along a", "isotope": "197Au", "quadrupole_coupling_size_MHz": 231, "highest_NQR_line_MHz": 116}}}, "ground_state": {"method": "r²SCAN", "program": "dft", "energy_above_hull_meV_per_atom": 6, "magnetic_order": "none"}, "notes_on_the_results": {"notes": ["By Löwdin's projections in the DFT code, Au1's d orbitals hold 9.73 electrons, and dxy + dx²−y² − (dxz + dyz)/2 − dz² is −0.01, with z along the axis of Vzz; Au2's d orbitals hold 9.74 electrons, and dxy + dx²−y² − (dxz + dyz)/2 − dz² is −0.02, with z along the axis of Vzz; Au3's d orbitals hold 9.73 electrons, and dxy + dx²−y² − (dxz + dyz)/2 − dz² is −0.02, with z along the axis of Vzz. These counts move charge from anions to cations, so they compare only between sites with like neighbours, and to about 0.03 electron. A positive imbalance makes Vzz more positive, but uneven p orbitals, which aren't counted, often outweigh it.", "The gradient at Au1, Au2 and Au3 is less sure than the known error says. Those of linear gold(I) were 11 to 38% too small, and those of square-planar gold(III) up to 1.9 mm/s off, most of all where the measured one is near zero.", "At Sr and Ca, a coarser mesh of k-points may change the gradient by up to a quarter, or by 0.04 × 10²¹ V/m² where it is small."]}, "run_times": {"this_property": ["r²SCAN single point with electric field gradients (10 atoms, 2,160 k-points): 90 s on 16 vCPUs (Intel Xeon).", "r²SCAN single point with electric field gradients on a coarser k-mesh as a check (10 atoms, 880 k-points): 2.6 min on 4 vCPUs (Intel Xeon).", "r²SCAN single point (10 atoms, 495 k-points): 17 s on 16 vCPUs (AMD EPYC).", "Together these used 39 vCPU-minutes."]}}